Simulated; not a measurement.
{"formula": "FrNa2Be6(BO3)5", "space_group": "C2", "property": "refractive index and optical absorption", "method": {"name": "r²SCAN by independent particles, moved to HSE06's gap, without excitons, local fields, phonons or spin–orbit coupling", "program": "dft", "known_error": "In our tests on 54 crystals with direct gaps over 1.2 eV, it missed the refractive index measured below the gap by 3% on average, while Abbe numbers were about a quarter too high, and absorption near the edge was often only half the measured."}, "notes": ["The onsets share the error of HSE06's gap. In our tests on 19 crystals other than halides to which it gave over 6 eV, HSE06 missed the measured gap, mostly an edge of absorption, by 0.65 eV on average, and was usually too narrow.", "The remaining notes are on the crystal's structure and ground state.", "Nearly all the compounds of Fr from which the hull is built are copies of like elements' compounds, so a missing competing phase is likelier than usual.", "The gap in r²SCAN is typically 20 to 30% too narrow, by our tests."], "values": {"refractive_index_at_long_wavelengths": 1.56, "electronic_permittivity": 2.43, "refractive_index_at_589_nm": 1.57, "refractive_index_at_589_nm_by_polarisation": {"at 25° from a": 1.55, "along b": 1.56, "at 38° from c": 1.59}, "birefringence_at_long_wavelengths": 0.038, "birefringence_at_589_nm": 0.039, "abbe_number": 78, "onset_of_direct_absorption_at_1_per_μm_eV": 6.8, "onset_above_band_gap_eV": 0.7, "onset_of_direct_absorption_at_10_per_μm_eV": 8.23, "direct_absorption_at_589_nm_per_μm": 0, "efficiency_of_an_ideal_solar_cell_0.5_μm_thick_by_direct_absorption_percent": 0.0}, "structure": {"cell": {"a": 13.902, "b": 4.421, "c": 10.849, "beta": 103.19}, "sites": [["Fr", "2a", 0, 0.016, 0], ["Na", "4c", 0.1859, 0.5366, 0.5412], ["Be", "4c", 0.0123, 0.5435, 0.6346], ["Be", "4c", 0.1424, 0.0436, 0.7013], ["Be", "4c", 0.2428, 0.5397, 0.0779], ["B", "2b", 0, 0.0497, 0.5], ["B", "4c", 0.1621, 0.5424, 0.8356], ["B", "4c", 0.1666, 0.5271, 0.2766], ["O", "2b", 0, 0.7407, 0.5], ["O", "4c", 0.0537, 0.2073, 0.6011], ["O", "4c", 0.0888, 0.5229, 0.3328], ["O", "4c", 0.1095, 0.6972, 0.7314], ["O", "4c", 0.1562, 0.5224, 0.1488], ["O", "4c", 0.1642, 0.2333, 0.8339], ["O", "4c", 0.2116, 0.6985, 0.9395], ["O", "4c", 0.2384, 0.0355, 0.6412]], "relaxed_in": "r²SCAN", "starting_structure": "a guess, made by putting other elements into another crystal's structure, with its cell estimated from like compounds, by learned potentials and a fit to DFT's volumes"}, "ground_state": {"method": "r²SCAN", "program": "dft", "energy_above_hull_meV_per_atom": 5, "magnetic_order": "none"}, "notes_on_the_results": {"notes": ["Every transition is moved up by 1.17 eV, which makes the least direct gap 6.10 eV, as in HSE06. That is also its band gap.", "The transition across r²SCAN's least direct gap, at Γ, is weak: its Kane energy 2|p|²/m is 0.02 eV, as a mean over polarisations. The first transition at that point whose mean Kane energy is 1 eV or more lies 0.65 eV higher.", "Direct absorption that is under 1 per μm, but can still matter in a thick piece, begins at the least direct gap of 6.10 eV.", "Some polarisation reaches 1 per μm at 6.74 eV, and at 7.44 eV all of them do, a spread of 0.70 eV. The first polarisation lies at 45° from c and the last at 31° from a, 90° apart.", "Up to 13 eV, the mean ε₂, smoothed by 0.1 eV, has a peak of 2.6 at 10.5 eV."]}, "run_times": {"this_property": ["HSE06 single point with band energies (29 atoms, 25 k-points, bands at 6 k-points): 27 s on 32 vCPUs (Intel Xeon).", "r²SCAN single point with independent-particle optics, 2 runs (29 atoms, 60 k-points): 25 s (1 k-point for the optics, 50 empty bands) and 3.9 min (76 empty bands, k·p interpolation between the k-points) on 16 vCPUs (Intel Xeon).", "Together these used 83 vCPU-minutes."]}}